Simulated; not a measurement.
{"formula": "VAu2", "space_group": "Immm", "property": "relaxed structure and ground state", "method": {"name": "MS2", "program": "VASP 6.6.1", "in_general": "The crystal is relaxed with density functional theory in VASP, a plane-wave PAW code, using MS2, a meta-GGA functional, with spin. DFT starts from a learned potential's guess (PET-MAD or PET-OMat) where that lies near the starting structure, and from the starting structure too where the guess goes far. A few collinear magnetic orders are tried wherever a moment survives, and the relaxation keeps the starting symmetry unless such an order lowers it. All this is at 0 K, for perfectly ordered crystals, without zero-point energy, spin–orbit coupling, a Hubbard U or long-range dispersion forces. VASP gives the energies, forces and stresses, and our own optimiser moves the atoms and the cell, with the stress corrected for the finite cutoff. In our tests, runs on one structure settled in states up to 0.17 eV per atom apart, and volumes were up to 8% too small.", "caveats": ["In our tests on magnetic metals, MS2's runs in VASP on one structure settled in states up to 0.17 eV per atom apart.", "It is sometimes given in Amm2, a subgroup of this structure's Cmcm."]}, "structure": {"cell": {"a": 3.19, "b": 3.578, "c": 8.506}, "sites": [["V", "2a", 0, 0, 0], ["Au", "4i", 0, 0, 0.3367]], "relaxed_in": "MS2", "starting_structure": "a measured one from the Crystallography Open Database", "before_relaxation": {"space_group": "Cmcm", "cell": {"a": 8.482, "b": 4.81, "c": 4.684}, "sites": [["V", "4c", 0, 0.22, 0.25], ["Au", "8g", 0.17, 0.72, 0.25]]}}, "values": {"volume_Å3_per_atom": 16.19, "density_g_per_cm3": 15.21, "formation_energy_eV_per_atom": -0.203, "band_gap_eV": 0.0, "magnetic_order": "antiferromagnetic", "net_spin_moment_μB_per_formula_unit": 0.0, "largest_atomic_spin_moment_μB": 1.97}, "measured": ["Measured at an unlisted temperature, in space group Cmcm: a = 8.482 Å, b = 4.810 Å and c = 4.684 Å (Zeitschrift für Metallkunde 53, 433, 1962; COD 1510476). The relaxed volume is 1.6% larger. The relaxed crystal is more symmetric than the measured one: its cell's shape differs by strains of up to 6.0%, and its atoms are displaced by up to 0.15 Å. The measured crystal has twice as many atoms in its primitive cell."], "notes_on_the_results": {"notes": ["Relaxed VAu₂: space group Immm, 3 atoms in the primitive cell, 16.19 Å³ per atom, 15.21 g/cm³", "The crystal began in space group Cmcm with 6 atoms in the primitive cell, and ended within 0.03 Å of this higher symmetry.", "Neighbours: V has 10 Au (8 at 2.77 and 2 at 2.86 Å) and 2 V at 3.19 Å. Au has 5 V (4 at 2.77 and 1 at 2.86 Å) and 7 Au (1 at 2.78, 4 at 2.81 and 2 at 3.19 Å).", "DFT ends in this structure both from the starting structure and from a learned potential's guess.", "Formation energy: −0.203 eV per atom, from bcc V (space group Im-3m) and fcc Au (space group Fm-3m).", "Magnetism: antiferromagnetic, with no net moment. Spins are opposed in all of the V–V pairs at 3.19 Å and in none at 3.58 Å. The spins form alternating (101) layers, 3.0 Å apart. The moments within atomic spheres, whose radii are about 0.4 of each atom's shortest bond and so grow with it, are V ±1.97 μB.", "This is the lowest state found from 11 collinear starts. On the structure to which parallel spins first relaxed, rougher runs with fewer k-points give the states these energies in meV per V, by the share of V–V pairs that are opposed: this order (half at 3.37 Å, all at 4.76 Å and half at 4.91 Å), −98; half at 3.37 Å, 3/4 at 4.76 Å and 5/8 at 4.91 Å, −91; half at 3.37 Å, half at 4.76 Å and 3/4 at 4.91 Å, −76; half at 3.37 Å, half at 4.76 Å and half at 4.91 Å, −71; all at 3.37 Å, none at 4.76 Å and half at 4.91 Å, −22; parallel, 0. With each relaxed and with the full k-points, this state lies 84 meV per V below parallel spins. The list leaves out further states, from −63 up.", "Parallel spins gain 29 meV per V by a distortion that changes the crystal's symmetry, to which an opposed order led, and the comparison allows for that.", "Band gap (MS2): none, so it is a metal. The density of states at the Fermi level, averaged over about 0.1 eV, is 0.42 per eV per atom."]}, "run_times": {"this_calculation": ["VASP, MS2 single point, 7 runs (6 atoms, light settings): from 4.3 min (72 k-points, spin-polarised) to 18 min (336 k-points, spin-polarised) on 4 vCPUs, summing to 80 min.", "VASP, MS2 single point, 12 runs (spin-polarised): from 12 min (12 atoms, 150 k-points, light settings) to 81 min (24 atoms, 84 k-points, light settings) on 16 vCPUs (AMD EPYC), summing to 5.0 h.", "The learned potential PET-OMat, finite-difference Hessian to precondition DFT's relaxation, 12 runs: from 8 s (12 atoms) to 15 s (6 atoms) on 4 vCPUs, summing to 2.2 min.", "VASP, MS2 relaxation, 6 runs (6 atoms, spin-polarised): from 12 min (200 k-points, 4 steps) to 27 min (96 k-points, 6 steps) on 16 vCPUs, summing to 2.0 h.", "VASP, MS2 relaxation, 6 runs (12 atoms, spin-polarised): from 50 min (120 k-points, 3 steps) to 98 min (240 k-points, 4 steps) on 32 vCPUs (AMD EPYC), summing to 7.0 h.", "VASP, MS2 single point with band energies (6 atoms, 480 k-points, bands at 634 k-points, spin-polarised): 37 min on 32 vCPUs (AMD EPYC).", "Together these used 361 vCPU-hours."]}}